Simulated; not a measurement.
{"formula": "RbSb2(C2O4)F5", "space_group": "P2_12_12_1", "property": "electric field gradients and quadrupole couplings", "method": {"name": "r²SCAN", "program": "dft", "known_error": "In our tests on 74 crystals, 83 quadrupole couplings of various elements lay typically 10% from the measured ones, and within 25% four times in five, though small ones can be far off."}, "notes": ["The gradients are for atoms at rest. Vzz is the tensor's principal value of largest size. A coupling is the size of eQVzz/h, for the isotope's tabulated quadrupole moment Q (Stone, IAEA, INDC(NDS)-0833, 2021). A site's number counts its element's sites in the structure's order.", "Spin–orbit coupling is left out, which can move the gradients at and beside Sb. In our tests it moved some heavy elements' by next to nothing, and Bi's in Bi₂Se₃ by over half.", "The remaining notes are on the crystal's structure and ground state.", "The gap in r²SCAN is typically 20 to 30% too narrow, by our tests."], "caution": "Some of these results are doubtful; see the notes after them.", "values": {"sites": {"Rb": {"Vzz_1e21_V_per_m2": -1.39, "asymmetry": 0.93, "isotope": "87Rb", "quadrupole_coupling_size_MHz": 4.47, "highest_NQR_line_MHz": 2.54}, "Sb1": {"Vzz_1e21_V_per_m2": -34.0, "asymmetry": 0.08, "Vzz_axis": "at 45° to its shortest bond (to F)", "isotope": "121Sb", "quadrupole_coupling_size_MHz": 446, "highest_NQR_line_MHz": 134}, "Sb2": {"Vzz_1e21_V_per_m2": -32.2, "asymmetry": 0.25, "Vzz_axis": "at 53° to its shortest bond (to F)", "isotope": "121Sb", "quadrupole_coupling_size_MHz": 423, "highest_NQR_line_MHz": 125}, "C1": {"Vzz_1e21_V_per_m2": 3.8, "asymmetry": 0.33}, "C2": {"Vzz_1e21_V_per_m2": 3.59, "asymmetry": 0.65}, "O1": {"Vzz_1e21_V_per_m2": -13.7, "asymmetry": 0.08, "isotope": "17O", "quadrupole_coupling_size_MHz": 8.5, "highest_NQR_line_MHz": 2.55}, "O2": {"Vzz_1e21_V_per_m2": -9.66, "asymmetry": 0.88, "isotope": "17O", "quadrupole_coupling_size_MHz": 5.98, "highest_NQR_line_MHz": 1.61}, "O3": {"Vzz_1e21_V_per_m2": -10.1, "asymmetry": 0.75, "isotope": "17O", "quadrupole_coupling_size_MHz": 6.27, "highest_NQR_line_MHz": 1.73}, "O4": {"Vzz_1e21_V_per_m2": 11.0, "asymmetry": 0.4, "isotope": "17O", "quadrupole_coupling_size_MHz": 6.8, "highest_NQR_line_MHz": 1.98}, "F1": {"Vzz_1e21_V_per_m2": 9.93, "asymmetry": 0.06}, "F2": {"Vzz_1e21_V_per_m2": 9.64, "asymmetry": 0.18}, "F3": {"Vzz_1e21_V_per_m2": 11.4, "asymmetry": 0.17}, "F4": {"Vzz_1e21_V_per_m2": 12.3, "asymmetry": 0.03}, "F5": {"Vzz_1e21_V_per_m2": 12.0, "asymmetry": 0.12}}}, "structure": {"cell": {"a": 5.924, "b": 6.676, "c": 22.686}, "sites": [["Rb", "4a", 0.0189, 0.0059, 0.4953], ["Sb", "4a", 0.0125, 0.9892, 0.1146], ["Sb", "4a", 0.0314, 0.0483, 0.8591], ["C", "4a", 0.1798, 0.9451, 0.7355], ["C", "4a", 0.1851, 0.869, 0.2549], ["O", "4a", 0.0585, 0.7833, 0.221], ["O", "4a", 0.0567, 0.8662, 0.7744], ["O", "4a", 0.1974, 0.8856, 0.6835], ["O", "4a", 0.2182, 0.8165, 0.3094], ["F", "4a", 0.0686, 0.4244, 0.4696], ["F", "4a", 0.1791, 0.2314, 0.9189], ["F", "4a", 0.183, 0.2045, 0.0751], ["F", "4a", 0.2549, 0.8554, 0.8888], ["F", "4a", 0.2608, 0.8043, 0.0973]], "relaxed_in": "r²SCAN", "starting_structure": "a calculated one from the Materials Project"}, "ground_state": {"method": "r²SCAN", "program": "dft", "energy_above_hull_meV_per_atom": 36, "magnetic_order": "none"}, "notes_on_the_results": {"notes": ["By Löwdin's projections, Sb1's p orbital along the axis of Vzz holds 0.65 electrons, and the two across it 0.43 each on average; Sb2's p orbital along the axis of Vzz holds 0.70 electrons, and the two across it 0.44 each on average. These counts move charge from anions to cations, so they compare only between sites with like neighbours, and to about 0.03 electron. In our tests such counts followed large changes of a gradient, but not always those of about 10%.", "Where the asymmetry is near 1, Vzz's sign and axis say little."]}, "run_times": {"this_property": ["r²SCAN single point with electric field gradients (56 atoms, 50 k-points): 66 s on 16 vCPUs (AMD EPYC).", "r²SCAN single point (56 atoms, 50 k-points): 70 s on 16 vCPUs (AMD EPYC).", "Together these used 36 vCPU-minutes."]}}